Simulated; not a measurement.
{"formula": "Ba3Sr2LaTe6", "space_group": "C2/m", "property": "relaxed structure and formation energy", "method": {"name": "r²SCAN+rVV10", "program": "dft"}, "notes": ["A learned potential took the relaxation's first steps, and DFT finished it. No distortion of lower symmetry was looked for, except any that an order of spins or orbitals brings, so the crystal may be unstable against one.", "The values with spin–orbit coupling rest on a further run, with no atom moved. All the others leave it out.", "The hull is built from a list of measured and predicted phases of these elements, in the same method. Most of those were relaxed by a learned potential and then loosely by DFT, which in a few left the potential's cell as it was.", "The states at the Fermi level are averaged over about 0.1 eV.", "A label such as Ba1 counts that element's sites, in the structure's order.", "Our list of phases has no other structure of this formula, so none was compared."], "values": {"formation_energy_eV_per_atom": -2.024, "energy_above_hull_meV_per_atom": 20, "cohesive_energy_eV_per_atom": 4.51, "band_gap_eV": 0.0, "states_at_fermi_level_per_eV_per_atom": 0.24, "unenhanced_sommerfeld_coefficient_mJ_per_K2_per_mol_of_atoms": 0.57, "density_g_per_cm3": 5.29, "volume_Å3_per_atom": 39.05, "magnetic_order": "none", "formation_energy_with_spin_orbit_eV_per_atom": -2.017, "band_gap_with_spin_orbit_eV": 0.0, "states_at_fermi_level_with_spin_orbit_per_eV_per_atom": 0.24, "dimensions_of_bonding": 3, "is_polar": false, "nearest_neighbours_Å": {"La–Te": 3.27, "Sr–Te": 3.32, "Ba–Te": 3.45}, "neighbours": {"Ba1 and Ba2": "6 Te at 3.45 to 3.50 Å [BaTe₆ octahedron, angles 85 to 94°]", "Sr": "6 Te at 3.32 to 3.35 Å [SrTe₆ octahedron, angles 86 to 93°]", "La": "6 Te (2 at 3.27 and 4 at 3.29 Å) [LaTe₆ octahedron, angles 87 to 93°]", "Te1": "1 La at 3.27 Å, 2 Sr at 3.34 Å and 3 Ba (2 at 3.47 and 1 at 3.50 Å)", "Te2": "3 Sr (2 at 3.32 and 1 at 3.33 Å) and 3 Ba at 3.45 Å", "Te3": "2 La at 3.29 Å, 1 Sr at 3.35 Å and 3 Ba (1 at 3.47 and 2 at 3.50 Å)"}, "lowest_mixture_of_other_formulas": [{"formula": "BaTe", "space_group": "Fm-3m", "share_of_atoms": 0.5, "formation_energy_eV_per_atom": -2.114, "structure_is_from": "the Materials Project"}, {"formula": "SrTe", "space_group": "Fm-3m", "share_of_atoms": 0.333, "formation_energy_eV_per_atom": -2.04, "structure_is_from": "the Materials Project"}, {"formula": "LaTe", "space_group": "Fm-3m", "share_of_atoms": 0.167, "formation_energy_eV_per_atom": -1.842, "structure_is_from": "the Materials Project"}], "energy_above_that_mixture_meV_per_atom": 20}, "structure": {"cell": {"a": 20.956, "b": 4.78, "c": 9.63, "beta": 103.68}, "sites": [["Ba", "2a", 0, 0, 0], ["Ba", "4i", 0.3322, 0, 0.6675], ["Sr", "4i", 0.3331, 0, 0.1652], ["La", "2c", 0, 0, 0.5], ["Te", "4i", 0.1605, 0, 0.5891], ["Te", "4i", 0.1695, 0, 0.0757], ["Te", "4i", 0.4976, 0, 0.2641]], "relaxed_in": "r²SCAN+rVV10", "before_relaxation": {"source": "a calculated one from the Alexandria database", "space_group": "C2/m", "cell": {"a": 21.12, "b": 4.82, "c": 9.707, "beta": 103.63}, "sites": [["Ba", "2a", 0, 0, 0], ["Ba", "4i", 0.3321, 0, 0.6678], ["Sr", "4i", 0.3334, 0, 0.1655], ["La", "2c", 0, 0, 0.5], ["Te", "4i", 0.1599, 0, 0.5888], ["Te", "4i", 0.1697, 0, 0.0753], ["Te", "4i", 0.4977, 0, 0.2657]]}}, "notes_on_the_results": {"notes": ["Through its 6 Te, Ba1 shares edges with 6 Ba, 4 Sr and 2 La, and corners with 2 Sr and 4 La. Through its 6 Te, Ba2 shares edges with 6 Ba, 4 Sr and 2 La, and corners with 5 Sr and 1 La. Through its 6 Te, Sr shares edges with 6 Ba, 4 Sr and 2 La, and corners with 6 Ba. Through its 6 Te, La shares edges with 6 Ba, 4 Sr and 2 La, and corners with 6 Ba.", "The formation energy is relative to bcc Ba, fcc Sr (ferromagnetic in r²SCAN+rVV10, unlike the real metal; the moments lower that metal by about 8 meV per Sr atom), double hcp La and trigonal Te.", "No lower state came from starting with parallel spins.", "Its Fermi level lies about 0.6 eV above a gap of about 1.6 eV, with 1 electron between them for every 12 atoms."], "on_the_method": {"known_error": "On compounds with a large volume per atom in our tests, it missed measured formation enthalpies by 0.06 eV per atom and volumes by 1.7% on average. Its competing phases and elements may have used any of our builds. Put on one zero, their energies agreed within 0.13 meV per atom in nine of ten, but about one magnetic run in fifty ended in another state."}}, "run_times": {"relaxation_and_ground_state": ["The learned potential PET-MAD, first guess at the structure, which DFT may not use (12 atoms): 15 s on 4 vCPUs (AMD EPYC).", "r²SCAN+rVV10 single point (12 atoms, 24 k-points, spin-polarised): 32 s on 4 vCPUs (AMD EPYC).", "r²SCAN+rVV10 single point, 3 runs (12 atoms, 80 k-points, light settings): from 10 s to 13 s (spin-polarised) on 16 vCPUs (AMD EPYC), summing to 36 s.", "r²SCAN+rVV10 relaxation, 2 runs (12 atoms): 22 s (96 k-points, 5 steps) and 25 s (192 k-points, 4 steps) on 16 vCPUs (AMD EPYC).", "r²SCAN+rVV10 single point with band energies (12 atoms, 96 k-points, bands at 178 k-points): 31 s on 16 vCPUs (AMD EPYC).", "r²SCAN+rVV10 single point with density of states (12 atoms, 36 k-points, 288-point k-mesh for the density of states): 19 s on 16 vCPUs (AMD EPYC).", "r²SCAN+rVV10+SOC single point with density of states (12 atoms, 36 k-points, 288-point k-mesh for the density of states): 80 s on 16 vCPUs (AMD EPYC).", "Together these used 60 vCPU-minutes."]}}